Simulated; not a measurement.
{"formula": "Rb2(NH3)2C2", "space_group": "C2/m", "property": "electric field gradients and quadrupole couplings", "method": {"name": "r²SCAN", "program": "dft", "known_error": "In our tests on 74 crystals, 83 quadrupole couplings of various elements lay typically 10% from the measured ones, and within 25% four times in five, though small ones can be far off."}, "notes": ["The gradients are for atoms at rest. Vzz is the tensor's principal value of largest size. A coupling is the size of eQVzz/h, for the isotope's tabulated quadrupole moment Q (Stone, IAEA, INDC(NDS)-0833, 2021). A site's number counts its element's sites in the structure's order.", "Our tests had no ²H, and no ¹⁴N in a molecule. Where water or a CH₃, NH₃ or NH₄ group turns, a measured coupling is an average, and can be far smaller.", "The remaining notes are on the crystal's structure and ground state.", "The gap in r²SCAN is typically 20 to 30% too narrow, by our tests."], "values": {"sites": {"Rb1": {"Vzz_1e21_V_per_m2": 4.05, "asymmetry": 0.25, "isotope": "87Rb", "quadrupole_coupling_size_MHz": 13.1, "highest_NQR_line_MHz": 6.61}, "Rb2": {"Vzz_1e21_V_per_m2": 4.23, "asymmetry": 0.08, "isotope": "87Rb", "quadrupole_coupling_size_MHz": 13.7, "highest_NQR_line_MHz": 6.83}, "C1": {"Vzz_1e21_V_per_m2": -6.39, "asymmetry": 0.0}, "C2": {"Vzz_1e21_V_per_m2": -6.43, "asymmetry": 0.01}, "N1": {"Vzz_1e21_V_per_m2": -6.64, "asymmetry": 0.03, "Vzz_axis": "at 66° to the line to its nearest atom, an H", "isotope": "14N", "quadrupole_coupling_size_MHz": 3.28, "highest_NQR_line_MHz": 2.48}, "N2": {"Vzz_1e21_V_per_m2": -6.74, "asymmetry": 0.03, "Vzz_axis": "at 67° to the line to its nearest atom, an H", "isotope": "14N", "quadrupole_coupling_size_MHz": 3.33, "highest_NQR_line_MHz": 2.52}, "H1": {"Vzz_1e21_V_per_m2": 3.06, "asymmetry": 0.14, "isotope": "2H", "quadrupole_coupling_size_MHz": 0.212, "highest_NQR_line_MHz": 0.166}, "H2": {"Vzz_1e21_V_per_m2": 3.08, "asymmetry": 0.14, "isotope": "2H", "quadrupole_coupling_size_MHz": 0.213, "highest_NQR_line_MHz": 0.167}, "H3": {"Vzz_1e21_V_per_m2": 3.0, "asymmetry": 0.13, "isotope": "2H", "quadrupole_coupling_size_MHz": 0.207, "highest_NQR_line_MHz": 0.162}, "H4": {"Vzz_1e21_V_per_m2": 2.98, "asymmetry": 0.14, "isotope": "2H", "quadrupole_coupling_size_MHz": 0.206, "highest_NQR_line_MHz": 0.162}}}, "structure": {"cell": {"a": 10.759, "b": 4.92, "c": 11.516, "beta": 99.59}, "sites": [["Rb", "4i", 0.0801, 0, 0.3386], ["Rb", "4i", 0.3107, 0, 0.8998], ["C", "4i", 0.0076, 0, 0.947], ["C", "4i", 0.4507, 0, 0.4621], ["N", "4i", 0.2351, 0, 0.6258], ["N", "4i", 0.3749, 0, 0.1761], ["H", "4i", 0.2993, 0, 0.5688], ["H", "4i", 0.3919, 0, 0.2666], ["H", "8j", 0.0808, 0.3329, 0.8521], ["H", "8j", 0.1786, 0.1674, 0.6033]], "relaxed_in": "r²SCAN", "starting_structure": "a calculated one from the Materials Cloud three-dimensional crystals database, as copied in the data set Massive Atomic Diversity"}, "ground_state": {"method": "r²SCAN", "program": "dft", "energy_above_hull_meV_per_atom": 188, "magnetic_order": "none"}, "notes_on_the_results": {"notes": ["By Löwdin's projections, N1's p orbital along the axis of Vzz holds 1.79 electrons, and the two across it 1.34 each on average; N2's p orbital along the axis of Vzz holds 1.79 electrons, and the two across it 1.33 each on average. These counts move charge from anions to cations, so they compare only between sites with like neighbours, and to about 0.03 electron. In our tests such counts followed large changes of a gradient, but not always those of about 10%."]}, "run_times": {"this_property": ["r²SCAN single point with electric field gradients (24 atoms, 144 k-points): 6 s on 16 vCPUs (AMD EPYC).", "r²SCAN single point (24 atoms, 144 k-points): 8 s on 16 vCPUs (AMD EPYC).", "Together these used 3.7 vCPU-minutes."]}}